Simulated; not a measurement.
{"formula": "Rb3Bi", "space_group": "P6_3/mmc", "property": "refractive index and optical absorption", "method": {"name": "r²SCAN+rVV10 by independent particles, moved to HSE06's gap, without excitons, local fields, phonons or spin–orbit coupling", "program": "dft", "known_error": "In our test on PbTe, whose gap spin–orbit coupling nearly closes, this method falsely made it a solar cell of 28% efficiency."}, "notes": ["If p, d or f levels of Bi form a band edge, spin–orbit coupling mixes them, which can shrink the spread between polarisations.", "The remaining notes are on the crystal's structure and ground state.", "Without spin–orbit coupling, the gap in r²SCAN+rVV10 of a compound of Pb, Bi or Po can be far wider than the real one, as it is in PbTe and Bi₂Te₃.", "With spin–orbit coupling a gap in r²SCAN+rVV10 is usually too narrow, so it needn't be nearer the real one than the gap without."], "caution": "Some of these results are doubtful; see the notes after them.", "values": {"refractive_index_at_long_wavelengths": 2.86, "electronic_permittivity": 8.16, "refractive_index_at_589_nm": 2.22, "refractive_index_at_589_nm_by_polarisation": {"across c": 2.15, "along c": 2.36}, "birefringence_at_long_wavelengths": 0.295, "birefringence_at_589_nm": 0.209, "abbe_number": null, "onset_of_direct_absorption_at_1_per_μm_eV": 0.52, "onset_above_band_gap_eV": 0.22, "onset_of_direct_absorption_at_10_per_μm_eV": 1.63, "direct_absorption_at_589_nm_per_μm": 23, "efficiency_of_an_ideal_solar_cell_0.5_μm_thick_by_direct_absorption_percent": 4.5}, "structure": {"cell": {"a": 6.407, "c": 11.307}, "sites": [["Rb", "2b", 0, 0, 0.25], ["Rb", "4f", "1/3", "2/3", 0.5833], ["Bi", "2c", "1/3", "2/3", 0.25]], "relaxed_in": "r²SCAN+rVV10", "starting_structure": "a calculated one from the Materials Project"}, "ground_state": {"method": "r²SCAN+rVV10", "program": "dft", "energy_above_hull_meV_per_atom": 0, "magnetic_order": "none"}, "notes_on_the_results": {"notes": ["Spin–orbit coupling takes much of HSE06's gap, so this spectrum, which lacks it, may be far from the real one.", "Every transition is moved up by 0.12 eV, which makes the least direct gap 0.39 eV, as in HSE06. The band gap in HSE06 is 0.29 eV, and without phonons nothing is absorbed between the two.", "The transition across r²SCAN+rVV10's least direct gap, at Γ, is allowed: its Kane energy 2|p|²/m is 1.34 eV, as a mean over polarisations (0.00 across c and 4.0 along c).", "Some polarisation reaches 1 per μm at 0.41 eV, and at 0.62 eV all of them do, a spread of 0.21 eV. By axis, it is first reached at 0.62 eV across c and 0.41 eV along c.", "Up to 7 eV, the mean ε₂, smoothed, has peaks of 7.9 at 1.9 eV, 11 at 2.7 eV, 7.4 at 3.4 eV and 2.5 at 6.3 eV.", "Light of 589 nm lies above the direct gap, so the index there is the real part of a complex one, which we haven't tested and which can change fast with the wavelength. The mean index rises by 0.8677 from 656 to 486 nm, for an Abbe number of 1.4, which doesn't count, since the crystal absorbs at or near those wavelengths.", "Sunlight (AM1.5G) offers 69.0 mA/cm² above the band gap of 0.29 eV, of which a film 500 nm thick on a mirror, with no reflection at its front, absorbs 64.9 by direct transitions. With only the radiative loss of a perfect absorber with that gap, a film's efficiency would be 4.5%.", "Spin–orbit coupling, which is left out, leaves little or no band gap, and may move the onsets too. A solar cell's efficiency could be far from this one.", "The onsets share the error of HSE06's gap. In our tests on 27 semiconductors to which it gave under 1 eV, HSE06 missed the measured gap by 0.2 eV on average."]}, "run_times": {"this_property": ["HSE06 single point with band energies, 2 runs (8 atoms, 75 k-points): 32 s (bands at 3 k-points) and 35 s (bands at 6 k-points) on 16 vCPUs (AMD EPYC).", "r²SCAN+rVV10 single point with independent-particle optics, 2 runs (8 atoms, 144 k-points): 21 s (1 k-point for the optics, 13 empty bands) and 6.7 min (66 empty bands) on 4 vCPUs (AMD EPYC).", "Together these used 46 vCPU-minutes."]}}